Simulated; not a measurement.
{"formula": "FrZnAmSe3", "space_group": "Cmcm", "property": "orbital make-up of the electronic states", "method": {"name": "r²SCAN+rVV10, with Löwdin's projections of the states", "program": "our DFT code", "known_error": "In our tests on 61 crystals, our DFT code and VASP agreed within 0.05 eV on a centre and 1 point on a share nine times in ten, but another choice of orbitals often changes a share by 10 to 60% of itself, and typically moves a centre by 0.1 eV, or by 0.3 for an early metal's d and 0.7 for a metal's p."}, "notes": ["Our DFT code projects the states on free atoms' orbitals, made orthogonal by Löwdin's method, and our own script averages over energy, so counts and shares are approximate.", "A shell's centre is the mean energy of the middle 80% of its filled states, over all its element's atoms, and its marks are the means around their 10% and 90% points. Its count includes its share of the bonds, so a formally empty shell has one too.", "In our tests against measurement (in arXiv:1505.05245 and arXiv:2007.11150), r²SCAN put the d states of Zn and Cd 1.6 to 3.2 eV too high.", "Energies are from the Fermi level, and states are counted down to −12 eV, or −17 for Zn 3d, Am 6d and Se 4p. A shell may have gaps between its marks, so its centre is a mean and needn't be a level. Weight in a distant band can pull a mark far out, and the centre too.", "In reality the 5f states of Am are much changed by spin–orbit coupling and by correlation, which are left out, so their figures are only a rough guide.", "Densities of states are of both spins, and are converged to about 5%, except beside narrow peaks and in dips. Those at the Fermi level are averaged over about 0.1 eV, so beside a steep edge they take in its tail.", "The empty d shell of Fr isn't projected on, though those of Ca, Sr and Ba are. So the other atoms' figures take in part of that weight, and can read up to about a fifth higher than they would beside one of those three.", "The rest of the states lies in shells that aren't named, such as most elements' outer s, or in no orbital, as between the atoms. Most metals' empty p shells aren't projected on, so their neighbours' counts and shares take in part of that weight.", "The d shell of Am is wide enough to take in part of the neighbours' states, so its weight in the filled states and at the Fermi level can be too high.", "These states are calculated without spin–orbit coupling, which would split Se 4p.", "The remaining notes are on the crystal's structure and ground state.", "Nearly all the compounds of Am and Fr from which the hull is built are copies of like elements' compounds, so a missing competing phase is likelier than usual.", "A partly filled 5f shell has several states in r²SCAN, and a calculation can end in one that is up to 0.1 eV per atom above the lowest, with another gap and another ranking of the magnetic orders. In our tests, r²SCAN's volumes for metals with moments on americium ran from 4 to 15% too large. In our tests against measurement, r²SCAN bound trivalent americium too weakly, by about 0.8 eV for each Am atom, and tetravalent by 0.4. So it can make americium divalent where it really isn't.", "The ground state's moments on americium are the spins alone, without the orbital moments that spin–orbit coupling brings. In trivalent americium, the usual kind, the orbital moment cancels the spin, so americium may really have no moment.", "DFT can miss strong correlation in the 5f bands of americium, so the real states at the Fermi level may be quite different.", "r²SCAN+rVV10 can give a metal moments that are too large, or that the real one lacks, and can choose the wrong order."], "caution": "The crystal's structure or ground state is in some doubt; see the notes after the results.", "values": {"filled_shells": {"Zn 3d": {"electrons_per_atom": 10.0, "centre_eV": -7.09, "lower_mark_eV": -7.2, "upper_mark_eV": -7.0}, "Am 6d": {"electrons_per_atom": 2.1, "centre_eV": null, "lower_mark_eV": null, "upper_mark_eV": -1.9}, "Am 5f": {"electrons_per_atom": 6.4, "centre_eV": -0.87, "lower_mark_eV": -1.9, "upper_mark_eV": -0.3}, "Se 4p": {"electrons_per_atom": 4.8, "centre_eV": -2.43, "lower_mark_eV": -4.4, "upper_mark_eV": -1.3}}, "states_at_the_fermi_level_per_eV_per_atom": 0.38, "mean_states_per_eV_per_atom_in_ranges_from_the_fermi_level": {"−1.5 to 0 eV": 0.83, "−0.3 to 0 eV": 0.43, "0 to 0.3 eV": 0.39, "0 to 1.5 eV": 0.11}, "shares_at_the_fermi_level_percent": {"Am 5f": 68, "Se 4p": 27, "Am 6d": 2, "the rest": 2}, "states_at_the_fermi_level_per_eV_per_atom_of_its_element": {"Zn 3d": 0.007, "Am 6d": 0.05, "Am 5f": 1.57, "Se 4p": 0.21}}, "structure": {"cell": {"a": 4.216, "b": 15.952, "c": 11.212}, "sites": [["Fr", "4c", 0, 0.2606, 0.25], ["Zn", "4c", 0, 0.5396, 0.25], ["Am", "4a", 0, 0, 0], ["Se", "4c", 0, 0.9484, 0.25], ["Se", "8f", 0, 0.3824, 0.5633]], "relaxed_in": "r²SCAN+rVV10", "starting_structure": "a guess, made by putting other elements into another crystal's structure, with its cell estimated from like compounds, by learned potentials and a fit to DFT's volumes"}, "ground_state": {"method": "r²SCAN+rVV10", "program": "our DFT code", "energy_above_hull_meV_per_atom": 0, "magnetic_order": "ferromagnetic", "kind_of_order_is_decided_in_this_method": false}, "notes_on_the_results": {"notes": ["Part of Am 6d lies far down, among the s bands, which pull its lower mark down to −12.8 eV, and can pull its centre too, which comes out at −4.77 eV, so neither is given as a value.", "Within 1.5 eV of the Fermi level the density of states, per eV and atom and averaged over about 0.1 eV, is highest (1.89) at −0.70 eV. It stays above half of that from −0.93 to −0.58 eV. Within 1.5 eV of the Fermi level it is lowest (0.000) at +1.15 eV.", "The remaining notes are on the crystal's structure and ground state.", "The magnetic order is undecided, since the lowest states are too close to rank with confidence.", "Spin–orbit coupling takes the ground state's density of states at the Fermi level from 0.38 to 0.47 per eV per atom."]}, "run_times": {"this_property": ["Our DFT code, r²SCAN+rVV10 single point with density of states (12 atoms, 324 k-points, 1,536-point k-mesh for the density of states, spin-polarised): 8.4 min on 16 vCPUs (Intel Xeon)."]}}